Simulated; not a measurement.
{"formula": "Ba2SrSb2", "space_group": "P4/mbm", "property": "relaxed structure and formation energy", "method": {"name": "r²SCAN+rVV10", "program": "dft"}, "notes": ["A learned potential took the relaxation's first steps, and DFT finished it. No distortion of lower symmetry was looked for, except any that an order of spins or orbitals brings, so the crystal may be unstable against one.", "The values with spin–orbit coupling rest on a further run, with no atom moved. All the others leave it out.", "The hull is built from a list of measured and predicted phases of these elements, in the same method. Most of those were relaxed by a learned potential and then loosely by DFT, which in a few left the potential's cell as it was.", "The formation energy is relative to bcc Ba, fcc Sr (ferromagnetic in r²SCAN+rVV10, unlike the real metal; the moments lower that metal by about 8 meV per Sr atom) and rhombohedral Sb."], "caution": "Some of these results are doubtful; see the notes after them.", "values": {"formation_energy_eV_per_atom": -1.187, "energy_above_hull_meV_per_atom": 98, "cohesive_energy_eV_per_atom": 3.58, "band_gap_eV": 0.0, "states_at_fermi_level_per_eV_per_atom": 0.08, "unenhanced_sommerfeld_coefficient_mJ_per_K2_per_mol_of_atoms": 0.18, "density_g_per_cm3": 5.05, "volume_Å3_per_atom": 39.84, "magnetic_order": "none", "formation_energy_with_spin_orbit_eV_per_atom": -1.192, "band_gap_with_spin_orbit_eV": 0.0, "states_at_fermi_level_with_spin_orbit_per_eV_per_atom": 0.08, "dimensions_of_bonding": 3, "is_polar": false, "nearest_neighbours_Å": {"Sr–Sb": 3.43, "Ba–Ba": 3.45}, "neighbours": {"Ba": "1 Ba at 3.45 Å, 6 Sb (2 at 3.47 and 4 at 3.67 Å) and 4 Sr at 4.30 Å", "Sr": "4 Sb at 3.43 Å and 8 Ba at 4.30 Å", "Sb": "2 Sr at 3.43 Å and 6 Ba (2 at 3.47 and 4 at 3.67 Å)"}, "lowest_mixture_of_other_formulas": [{"formula": "Ba3Sb2", "space_group": "Pnma", "share_of_atoms": 0.667, "formation_energy_eV_per_atom": -1.299, "structure_is_from": "our own calculations"}, {"formula": "Sr3Sb2", "space_group": "Pnma", "share_of_atoms": 0.333, "formation_energy_eV_per_atom": -1.257, "structure_is_by_analogy": true}], "energy_above_that_mixture_meV_per_atom": 98}, "structure": {"cell": {"a": 9.257, "c": 4.649}, "sites": [["Ba", "4g", 0.1319, 0.6319, 0], ["Sr", "2b", 0, 0, 0.5], ["Sb", "4h", 0.3282, 0.8282, 0.5]], "relaxed_in": "r²SCAN+rVV10", "before_relaxation": {"source": "a calculated one from the Alexandria database", "space_group": "P4/mbm", "cell": {"a": 9.357, "c": 4.683}, "sites": [["Ba", "4g", 0.134, 0.634, 0], ["Sr", "2b", 0, 0, 0.5], ["Sb", "4h", 0.3291, 0.8291, 0.5]]}}, "notes_on_the_results": {"notes": ["The states at the Fermi level are averaged over about 0.1 eV. Its bands overlap so little that this average may be what gives it most of them, so they and the Sommerfeld coefficient are only rough.", "Another structure of this formula, one from Alexandria in space group P2_1/c, lies 48 meV per atom below the crystal. That structure has a formation energy of −1.235 eV per atom and 43.6 Å³ per atom, and is listed with 20 atoms in its primitive cell. On its own mesh of k-points, that structure's gap is 1.6 eV in r²SCAN+rVV10.", "No moments survive from a start with parallel spins.", "It has no gap, as the valence and conduction bands overlap, by at least 0.05 eV.", "With spin–orbit coupling any gap is at most 0.03 eV.", "Its bands, in r²SCAN+rVV10, touch or overlap only slightly, and that functional can close a real gap."], "on_the_method": {"known_error": "On compounds with a large volume per atom in our tests, it missed measured formation enthalpies by 0.06 eV per atom and volumes by 1.7% on average. Its competing phases and elements may have used any of our builds. Put on one zero, their energies agreed within 0.13 meV per atom in nine of ten, but about one magnetic run in fifty ended in another state."}}, "run_times": {"relaxation_and_ground_state": ["The learned potential PET-MAD, first guess at the structure, which DFT may not use (10 atoms): 14 s on 4 vCPUs (AMD EPYC).", "r²SCAN+rVV10 single point, 3 runs (10 atoms): from 14 s (80 k-points, light settings) to 23 s (80 k-points, spin-polarised, light settings) on 4 vCPUs (Intel Xeon), summing to 60 s.", "r²SCAN+rVV10 relaxation, 3 runs (10 atoms): from 8 s (216 k-points, 2 steps) to 14 s (90 k-points, 4 steps) on 16 vCPUs, summing to 32 s.", "r²SCAN+rVV10 single point with band energies, 2 runs (10 atoms, 108 k-points): 11 s (bands at 77 k-points) and 12 s (bands at 216 k-points) on 16 vCPUs (AMD EPYC).", "r²SCAN+rVV10 single point with band energies, 2 runs (10 atoms, 108 k-points, bands at 21 k-points): 34 to 36 s each on 4 vCPUs (Intel Xeon).", "r²SCAN+rVV10 single point with density of states (10 atoms, 64 k-points, 512-point k-mesh for the density of states): 13 s on 16 vCPUs (AMD EPYC).", "r²SCAN+rVV10+SOC single point with density of states (10 atoms, 64 k-points, 512-point k-mesh for the density of states): 2.0 min on 16 vCPUs (AMD EPYC).", "r²SCAN+rVV10+SOC single point with band energies (10 atoms, 64 k-points, bands at 9 k-points): 9 s on 16 vCPUs (AMD EPYC).", "Together these used 63 vCPU-minutes."]}}